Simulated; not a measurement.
{"formula": "TmNi2B2C", "space_group": "I4/mmm", "property": "sound speeds, the Debye temperature, and rough estimates of the thermal conductivity", "method": {"name": "Christoffel's equation for sound, starting from the crystal as relaxed in r²SCAN+rVV10", "program": "dft", "run_in": "r²SCAN+rVV10", "by_quantity": ["Debye temperature, longitudinal speed of sound, transverse speed of sound: r²SCAN+rVV10, from the elastic constants"], "in_general": "The elastic constants, from strained cells in the ground state's own method, give the speeds and the Debye temperature. Cahill's model gives the conductivity of a glass, and Slack's formula a rough one for the crystal, with no scattering calculated and the anharmonicity guessed from Poisson's ratio. In our test on 51 measured crystals, with r²SCAN's elastic constants, Slack's was typically off by a factor of 2.6, either way. The ground state's own program gives the stresses. Our own scripts fit the elastic constants to them, and apply the published formulas.", "caveats": ["Our PAW files hold the 4f electrons of Tm in the core, as those of a trivalent ion, so its 4f moments and levels are left out unless a method treats that shell by name."]}, "values": {"longitudinal_sound_speed_of_a_polycrystal_in_km/s": 6.13, "shear_sound_speed_of_a_polycrystal_in_km/s": 3.16, "Debye_mean_of_the_sound_speeds_in_km/s": 3.49, "highest_sound_speed_in_any_direction_in_km/s": 6.87, "lowest_sound_speed_in_any_direction_in_km/s": 2.75, "acoustic_impedance_of_a_polycrystal_in_MRayl": 52.1, "Debye_temperature_from_the_elastic_constants_in_K": 475, "least_lattice_thermal_conductivity_at_300_K_by_Cahill's_model_in_W/(m_K)": 1.21, "lattice_thermal_conductivity_at_300_K_by_Slack's_formula_in_W/(m_K)": null}, "structure": {"cell": {"a": 3.455, "c": 10.474}, "sites": [["Tm", "2a", 0, 0, 0], ["Ni", "4d", 0, 0.5, 0.25], ["B", "4e", 0, 0, 0.3581], ["C", "2b", 0, 0, 0.5]], "relaxed_in": "r²SCAN+rVV10", "starting_structure": "a calculated one from the Materials Project"}, "notes_on_the_results": {"notes": ["Sound, from the elastic constants by the DFT code's r²SCAN+rVV10: in a polycrystal 6.13 km/s lengthwise and 3.16 in shear, from a bulk modulus of 207 GPa, a shear modulus of 84.7 GPa and a density of 8.50 g/cm³. Its acoustic impedance is 52.1 MRayl.", "The three waves' speeds in km/s are 6.07, 4.31 and 2.75 along a; 6.11, 2.75 and 2.75 along c. Over all directions they range from 2.75 to 6.87.", "Debye temperature: 475 K, from a mean speed of 3.49 km/s, which is over the single crystal's directions and weights the slowest waves most.", "Cahill's model gives 1.21 W/(m K) at 300 K for the conductivity that its lattice would have as a glass, which is roughly the least that it could have.", "In r²SCAN+rVV10 it is a metal, whose electrons carry and scatter heat, so Slack's estimate is left out."]}, "run_times": {"this_calculation": ["r²SCAN+rVV10 relaxation in a fixed cell for the elastic constants, 4 runs (6 atoms, 20×20×20 k-mesh, 4 steps): 37 s to 2.6 min each on 16 vCPUs, summing to 5.4 min."]}}